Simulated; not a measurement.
{"formula": "AlCr2VO6", "space_group": "R3", "property": "band gap and magnetic moments under pressure", "method": {"name": "r²SCAN+U (U = 1 eV on Cr and 1 eV on V), from cells of slightly less and more volume with the shape and atoms relaxed, at 0 K", "program": "dft", "known_error": "In our tests of r²SCAN on nine mostly stiff crystals without moments, the gap's dE/d ln V was on average 1.0 eV from the measured one and its dE/dP 7 meV per GPa, though a soft crystal's error per GPa can be many times that, and those tests say nothing of a magnet's slopes."}, "notes": ["The remaining notes are on the crystal's structure and ground state.", "In our tests on oxides, the gap in r²SCAN with a U missed measured ones by 0.5 eV on average, and was about as often too wide as too narrow.", "r²SCAN+U can choose the wrong magnetic order, or give one to a crystal that really has none."], "caution": "Some of these results are doubtful; see the notes after them.", "structure": {"cell": {"a": 4.936, "c": 13.55}, "sites": [["Al", "3a", 0, 0, 0], ["Cr", "3a", 0, 0, 0.1987], ["Cr", "3a", 0, 0, 0.6984], ["V", "3a", 0, 0, 0.4999], ["O", "9b", -0.0002, 0.7016, 0.0981], ["O", "9b", 0.0133, 0.3603, 0.2693]], "relaxed_in": "r²SCAN+U (U = 1 eV on Cr and 1 eV on V)", "starting_structure": "a calculated one from the Alexandria database"}, "values": {"gap_slope_with_pressure_meV_per_GPa": -4.1, "gap_slope_with_log_volume_eV": 0.97, "least_direct_gap_slope_with_log_volume_eV": 0.87, "log_moment_slope_with_log_volume": 0.26, "hydrostatic_bulk_modulus_GPa": 236}, "ground_state": {"method": "r²SCAN+U", "program": "dft", "energy_above_hull_meV_per_atom": 17, "band_gap_eV": 1.58, "magnetic_order": "ferrimagnetic", "kind_of_order_is_decided_in_this_method": false}, "notes_on_the_results": {"notes": ["With 2% less and more volume (steps of 0.02 in ln V), and the shape and atoms relaxed, in the same magnetic order, the pressure changes by +4.92 and −4.52 GPa, which is a bulk modulus of 236 GPa. Each 1% of volume changes a by 0.33% and c by 0.34%.", "The r²SCAN+U gap changes by −20 meV when squeezed and by +19 meV when stretched, so dE/d ln V is 0.97 eV and dE/dP is −4.1 meV per GPa.", "The least direct gap changes by −18 meV when squeezed and by +17 meV when stretched, so its dE/d ln V is 0.87 eV and its dE/dP is −3.7 meV per GPa.", "The integral of the spin density's size, which is 0.80 μB per atom, changes by −0.53% when squeezed and by +0.53% when stretched, so d ln m/d ln V is 0.26. The net moment doesn't change.", "A slope of under 1 eV in the volume is within the method's error, so even its sign is unsure.", "The remaining notes are on the crystal's structure and ground state.", "The magnetic order is undecided, since the lowest states are too close to rank with confidence.", "The gap depends on the order: in r²SCAN+U and on the same k-points, another state, with opposed spins and no net moment, has a gap that is 0.08 eV narrower."]}, "run_times": {"this_property": ["r²SCAN+U relaxation in a fixed cell, 5 runs (10 atoms, 432 k-points, spin-polarised): from 15 s (1 step) to 24 s (5 steps) on 16 vCPUs (AMD EPYC), summing to 93 s.", "r²SCAN+U single point with band energies, 3 runs (10 atoms, 432 k-points, bands at 46 k-points, spin-polarised): 9 to 11 s each on 16 vCPUs (AMD EPYC), summing to 29 s.", "Together these used 33 vCPU-minutes."]}}